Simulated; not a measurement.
{"property": "adsorption energy", "adsorbate": "NH3", "adsorbate_name": "ammonia", "adsorbate_formula": "H3N", "surface": "a free monolayer of WS₂", "series": ["Adsorption of the hydrides of C, N, O and F on a free monolayer of WS₂, changing the element", "Adsorption of NHx on a free monolayer of WS₂, changing the number of H", "Adsorption of NH3 on layered materials, changing the material"], "definition": "The energy of the slab with one adsorbate, less those of the relaxed clean slab and the free adsorbate, so that a negative one means binding. It has no zero-point, thermal or spin–orbit term.", "method": "Plane-wave PAW DFT, with a dipole correction and Gaussian smearing of 0.01 eV, extrapolated to none. r²SCAN+rVV10 relaxed the slabs at a cutoff of 570 eV with a shifted 2×2 mesh. rev-vdW-DF2, RPBE-D3, HSE06-D3 and ωB97M-V are self-consistent single points on those structures, at 510 eV (570 for ωB97M-V). D3 is the dftd3 library's, with zero damping for RPBE and Becke–Johnson damping for HSE06. The free adsorbate is in a box, at Γ. The DFT code's cutoffs are the middle of a smooth edge, and its single points have its search for lower electronic states. The slab's runs have no spin, and that with the adsorbate was tested for a magnetic state.", "slab": "The sheet has the bulk crystal's lattice, and one atom is held so that it can't drift. Its cell has 32 S and 16 W, and one adsorbate on one side, which is 0.72 per nm².", "search": "The learned potential PET-MAD with D3 proposed poses from 80 starts and 48 further moves. DFT took a few steps in 10 trials, and went on to relax 4. The search was for the whole molecule, and didn't look for its reactions, whose products may lie much lower. Starts were put in contact, so a barrier may lie between the gas and a structure here.", "known_errors": "Against 9 measured energies of hydrocarbons, N₂ and CO on graphite or graphene, r²SCAN+rVV10 passed our check. It missed them by 0.01 eV on average (3% of their mean), and changes between like cases by 0.02 eV (7%). The other methods' errors in the energies were 6% in rev-vdW-DF2 and 6% in RPBE-D3. No other layered crystal was checked, so this case counts as unchecked. In 76 adsorptions of molecules on silicon and, less often, its oxide and nitride, mostly weak ones, the mean differences from our values corrected to CCSD(T) were 8% (0.05 eV) for r²SCAN+rVV10, 10% for rev-vdW-DF2, 12% for ωB97M-V, 15% for RPBE-D3 and 17% for HSE06-D3. In 70 random cases, two searches that were at least as thorough as this one differed by over 0.05 eV in five (by up to 1.2 eV, or about 50%), and in a sixth only one of them found a minimum with the molecule whole. So a lower structure is missed in a few per cent or more. In 25 cases, 1.3 to 2 times the area moved the energy by 0.02 eV on average (1%), and 0.19 at most. In 27 cases on nine crystalline faces, a slab half as thick again moved it by 0.01 eV on average (1%) and 0.08 at most, but on rutile TiO₂(110) the thickness moved it by up to 0.3 eV (12%).", "adsorption_energy_eV": {"r²SCAN+rVV10": -0.16, "rev-vdW-DF2": -0.16, "RPBE-D3": -0.15, "HSE06-D3": -0.19, "ωB97M-V": -0.17}, "agreement": "The 5 functionals agree on the sign. They span 0.04 eV, or 25% of r²SCAN+rVV10's value.", "in_r²SCAN+rVV10": {"geometry": {"about": "A bond here is a distance within 0.4 Å of the sum of two covalent radii, or 0.3 Å with H.", "binding": "No atom of it is within bonding distance of the surface, and it has no ordinary hydrogen bond.", "pair_that_comes_nearest_to_a_bond_ang": {"adsorbate N to surface S": 3.33}, "height_of_its_lowest_N_over_the_outermost_S_ang": 2.8, "its_most_changed_bonds_free_and_adsorbed_ang": {"N–H": [[1.013, 1.013], [1.013, 1.013], [1.013, 1.013]]}, "largest_move_in_the_slab_but_for_H_ang": {"S": 0.01}, "shortest_distance_to_its_periodic_images_ang": 11.05}, "parts_of_the_energy_eV": {"straining_the_slab": 0.0, "straining_the_adsorbate": 0.0, "joining_the_two_in_those_shapes": -0.16}, "rVV10's_term_within_the_whole_eV": -0.1, "bader_charges_e": {"net_on_the_adsorbate's_atoms": 0.03}, "dipole_of_the_free_adsorbate_debye": 1.5, "shift_of_the_vacuum_level_on_adsorption_eV": -0.44, "vibrations": {"about": "Harmonic and unscaled. The slab is fixed. Modes against the surface are rough, and those under 100 cm⁻¹ aren't listed.", "free_per_cm": [3594, 3594, 3467, 1668, 1667, 1039], "adsorbed_per_cm": [3588, 3588, 3456, 1658, 1657, 1030], "change_of_zero_point_energy_on_adsorption_eV": 0.02}, "structure": {"about": "In Å, from the slab's nearest atom, with z along the outward normal.", "cell_ang": [[12.682, 0.0, 0.0], [-6.341, 10.983, 0.0], [0.0, 0.0, 20.0]], "adsorbate": ["N 0.00 1.80 2.80", "H -0.81 1.30 3.13", "H 0.81 1.30 3.13", "H 0.00 2.70 3.26"], "nearest_atoms_of_the_slab": ["S 0.00 0.00 0.00", "S 1.59 2.75 0.00", "S -1.59 2.75 0.00", "S 3.17 0.01 0.00", "S -3.17 0.01 0.00", "S 0.00 5.50 0.00", "W 1.58 0.92 -1.56", "W -1.58 0.92 -1.56", "W 0.00 3.67 -1.56", "S 1.58 -2.74 0.00"]}}, "orbital_levels_from_the_vacuum_eV": {"about": "A thin slab's edges differ from a thick crystal's, and may be those of either face. An empty level within 1.2 eV of the vacuum is left out.", "r²SCAN+rVV10": {"clean_slab_over_the_whole_zone": {"highest_filled": -5.95, "lowest_empty": -3.98}, "free_adsorbate": {"highest_filled": -6.49}, "clean_slab_on_the_mesh": {"highest_filled": -6.01, "lowest_empty": -3.9}, "with_the_adsorbate_on_the_mesh": {"highest_filled": -5.54, "lowest_empty": -3.45, "shares_of_those_on_the_adsorbate": [0.02, 0.0]}}, "HSE06": {"clean_slab_over_the_whole_zone": {"highest_filled": -6.12, "lowest_empty": -3.79}, "free_adsorbate": {"highest_filled": -7.36}, "clean_slab_on_the_mesh": {"highest_filled": -6.19, "lowest_empty": -3.69}, "with_the_adsorbate_on_the_mesh": {"highest_filled": -5.75, "lowest_empty": -3.26, "shares_of_those_on_the_adsorbate": [0.0, 0.0]}}}, "runs_below": "They are those on the slab with its adsorbate, and any that ran out of memory. The references' had like inputs, and are left out with their warnings. The first steps were stopped after six on purpose, which the DFT code can call a failure.", "run_times": ["search for poses with the learned potential PET-MAD-S 1.6.0 and D3 (52 atoms): 396 s on 16 vCPUs (AMD EPYC).", "r²SCAN+rVV10 first steps from several poses in the DFT code, 3 runs (52 atoms): 311 to 1,028 s each on 8 vCPUs (Intel Xeon).", "r²SCAN+rVV10 relaxation, 4 runs (52 atoms): 67 to 637 s each on 8 vCPUs (AMD EPYC, Intel Xeon).", "r²SCAN+rVV10 forces at displaced structures, for vibrations, in the DFT code (52 atoms): 684 s on 8 vCPUs (AMD EPYC).", "r²SCAN+rVV10 single point, 2 runs (52 atoms): 227 to 348 s each on 8 vCPUs (AMD EPYC).", "rev-vdW-DF2 and RPBE single points (52 atoms): 37 s on 8 vCPUs (AMD EPYC).", "HSE06 single point (52 atoms): 14 s on one H200.", "ωB97M-V single point (52 atoms): 30 s on one H200."]}